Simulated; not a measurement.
{"formula": "GeSi", "space_group": "F-43m", "property": "a dopant's or impurity's charge states, levels and formation energy", "of": {"defect": "Mg on Si's site"}, "series": ["Guests on Si's site in GeSi (F-43m)", "Mg on Si's site in different crystals"], "results": {"r²SCAN": {"method": {"name": "r²SCAN supercell at one k-point, searched from several starting structures in PBEsol, corrected for its size, and set against HSE06's band edges, with the energies of the states that are stable or nearly so from a larger supercell of 128 atoms at four k-points", "program": "VASP 6.6.1 for the supercells and the alignment of the band edges, and our DFT code for the host's permittivities, gap in HSE06 and competing phases, with our own scripts for the search, the relaxations and the size correction", "known_error": "As it's run here, against 16 measured levels of s and p elements on a site (12 in Si or Ge), this method was 0.09 eV off on average, or 7% of the gap (34% at worst), where guessing mid-gap is 31% off. That passed our mark. It gave no value for 2 more. The tests of the method as it's run here weren't blind: the calculation, and our rules for which values count, were refined after results on those cases had been seen, though nothing was fitted to them. Formation energies were checked only for 8 interstitial 3d metals in Si, and were 0.43 eV (16%) from measured ones on average, and mostly too low.", "formation_energies": "They are VASP's, all shifted by under 0.01 eV, which is our DFT code's difference from it on single points at a charge of −1, each with its own elements. That is because VASP's PAW files here are lighter."}, "values": {"host_band_gap_in_HSE06_eV": 1.09, "stable_charges": [0, -1, -2], "transition_levels": [{"charges": "0/-1", "below_conduction_band_eV": 0.74}, {"charges": "-1/-2", "below_conduction_band_eV": 0.53}], "formation_energy_with_fermi_level_at_valence_band_top_eV": {"0": 2.52, "-1": 2.87, "-2": 3.43}, "formation_energy_with_fermi_level_in_mid_gap_eV": 2.32, "growth_for_these_energies": {"favours_the_defect": "most", "chemical_potentials_from_elements_at_0_K_eV": {"Mg": -0.53, "Si": 0.0}, "in_equilibrium_with": ["the phases into which the crystal would decompose, in its place", "elemental Ge", "elemental Si", "solid Mg₂Ge from the Materials Project"]}, "unpaired_electrons": {"0": null, "-1": 1, "-2": 0}}, "bader_charges": {"method": "Bader's partition of r²SCAN's density in our DFT code, on VASP's structures and spins, in units of e. They are usually much smaller than formal charges.", "by_the_cell's_charge": {"0": {"guest": 1.5, "atom_that_it_replaces": 0.34, "nearest_neighbours": [{"element": "Ge", "count": 4, "mean_charge": -0.7, "in_the_perfect_crystal": -0.34}]}, "−1": {"guest": 1.52, "atom_that_it_replaces": 0.34, "nearest_neighbours": [{"element": "Ge", "count": 4, "mean_charge": -0.7, "in_the_perfect_crystal": -0.34}]}, "−2": {"guest": 1.54, "atom_that_it_replaces": 0.34, "nearest_neighbours": [{"element": "Ge", "count": 4, "mean_charge": -0.71, "in_the_perfect_crystal": -0.34}]}}}, "second_code": {"method": "Our DFT code repeated the stable states in r²SCAN as single points on VASP's structures and spins, with its own PAW files and its own energies of the elements. It then searched each for a lower electronic state, with the spin free and the atoms held. The structures, the band edges, any change in a larger supercell and any hydrogen-like estimate are taken from the first calculation, so those aren't checked.", "levels_above_valence_band": {"(0/−1)": {"difference_as_percent_of_the_gap": -0.2}, "(−1/−2)": {"dft_eV": 0.55, "difference_as_percent_of_the_gap": -0.7}}, "formation_energy_from_the_elements_in_mid_gap": {"VASP_eV": 1.8, "dft_eV": 1.8, "difference_as_percent": 0.1}, "search_by_charge": {"0": "It found a state 0.13 eV below its first run, with opposed moments and no net spin.", "−1": "It found no state more than 0.05 eV lower.", "−2": "It found no state more than 0.05 eV lower."}}}, "HSE06": {"method": {"name": "HSE06 supercell at one k-point, with the atoms relaxed from where r²SCAN left them after a search in PBEsol, and also from where the other hybrid did, and corrected for its size, with r²SCAN's changes of energy in a larger supercell of 128 atoms at four k-points", "program": "Our DFT code, after the semilocal runs in VASP 6.6.1, with our own scripts for the search, the relaxations and the size correction", "known_error": "As it's run here, against 18 measured levels of s and p elements on a site (13 in Si or Ge), this method was 0.08 eV off on average, or 9% of the gap (36% at worst), and mostly too high, where guessing mid-gap is 32% off. That passed our mark. The tests of the method as it's run here weren't blind: the calculation, and our rules for which values count, were refined after results on those cases had been seen, though nothing was fitted to them."}, "values": {"host_band_gap_eV": 1.09, "stable_charges": [0, -1, -2], "transition_levels": [{"charges": "0/-1", "above_valence_band_eV": 0.44, "below_conduction_band_eV": 0.65, "doubt": "Its hole may be widely spread, which in so small a cell makes it too deep"}, {"charges": "-1/-2", "above_valence_band_eV": 0.69, "below_conduction_band_eV": 0.4, "doubt": "Its hole may be widely spread, which in so small a cell makes it too deep"}]}}, "DD-RSH-CAM": {"method": {"name": "DD-RSH-CAM supercell at one k-point, with the atoms relaxed from where r²SCAN left them after a search in PBEsol, and also from where the other hybrid did, and corrected for its size, with r²SCAN's changes of energy in a larger supercell of 128 atoms at four k-points", "program": "Our DFT code, after the semilocal runs in VASP 6.6.1, with our own scripts for the search, the relaxations and the size correction", "known_error": "As it's run here, against 16 measured levels of s and p elements on a site (13 in Si or Ge), this method was 0.10 eV off on average, or 10% of the gap (42% at worst), and mostly too high, where guessing mid-gap is 31% off. That passed our mark. It gave no value for 2 more. The tests of the method as it's run here weren't blind: the calculation, and our rules for which values count, were refined after results on those cases had been seen, though nothing was fitted to them."}, "values": {"host_band_gap_eV": 1.01, "stable_charges": [0, -1, -2], "transition_levels": [{"charges": "0/-1", "above_valence_band_eV": 0.49, "below_conduction_band_eV": 0.52, "doubt": "One of its states may have a widely spread carrier, so it is less sure"}, {"charges": "-1/-2", "above_valence_band_eV": 0.71, "below_conduction_band_eV": 0.3, "doubt": "Its hole may be widely spread, which in so small a cell makes it too deep"}]}}}, "formation_energy_from_the_elements_in_mid_gap": {"about": "The guest comes from its element at 0 K, and any atom that it replaces returns to its own, so no compound limits their chemical potentials. The Fermi level is in the middle of HSE06's gap, and each method has its own lowest charge there. The elements have r²SCAN's structures and magnetic orders in each method, but for weak moments and moves worth under 0.05 eV, and any change that r²SCAN found in a larger supercell is added in each. Unless it's noted otherwise, the r²SCAN and rev-vdW-DF2 values are VASP's, shifted by our DFT code's difference from it on single points in r²SCAN. The HSE06 value comes from the same code and supercells as its levels, with no dispersion forces. The rev-vdW-DF2 value comes from single points in VASP on r²SCAN's structures and spins, at each charge within 0.5 eV of the lowest in r²SCAN. HSE06's and rev-vdW-DF2's formation energies haven't been checked against measurements. The charge in mid-gap is −1 in r²SCAN, −1 in HSE06, −2 in rev-vdW-DF2.", "r²SCAN": {"program": "VASP, shifted towards our DFT code", "charge": -1, "energy_eV": 1.8}, "HSE06": {"program": "our DFT code", "charge": -1, "energy_eV": 1.84, "by_charge_with_fermi_level_at_valence_band_top_eV": {"0": 1.95, "−1": 2.39, "−2": 3.08}}, "rev-vdW-DF2": {"program": "VASP, shifted towards our DFT code", "charge": -2, "energy_eV": 1.7}, "agreement": {"on_the_sign": "they agree", "spread_eV": 0.14, "spread_as_percent_of_the_mean_size": 8}}, "explaining_quantities": {"about": "These are for the first supercell, and the charges that came out stable, except those whose energy is only an estimate. Each functional relaxes from the last one's structure, and stops once it's predicted to gain under 8 meV more (16 in r²SCAN, after its first step), so distances may be a few hundredths of an Å off its own minimum, or still the last one's. One k-point can split bonds that should be equal, by as much as 6% for a soft centre in a narrow gap, and so a splitting of that size doesn't show a real distortion. A guest's move off its site may be false too. Orbitals are Kohn–Sham ones at the supercell's one k-point, which misses the band edges, and count from that functional's own valence-band top with no correction for the cell's charge, so they aren't transition levels. The nearest atoms needn't all be bonded.", "host_band_edges_on_r²SCAN's_structure_with_the_mean_potentials_aligned": {"r²SCAN": {"valence_band_top_eV": 0.0, "conduction_band_bottom_eV": 0.78}, "HSE06": {"valence_band_top_eV": -0.21, "conduction_band_bottom_eV": 0.89}}, "host_static_permittivity_in_r²SCAN_principal_values": [13.0, 13.0, 13.0], "r²SCAN": {"moments_and_shares": "within VASP's atomic spheres", "nearest_atoms_of_the_replaced_atom_Å": {"Ge": [2.4, 2.4, 2.41, 2.4]}, "by_charge": {"0": {"is_settled": false, "no_atom_moved_in_this_functional": true, "nearest_atoms_Å": {"Ge": [2.52, 2.54, 2.56, 2.56]}, "largest_move_of_a_host_atom_Å": 0.26, "the_cell's_moment_μB": 2, "moment_on_the_guest_μB": 0.06, "highest_filled_orbital": {"eV": 0.07, "percent_on_the_guest": 2}, "lowest_empty_orbital": {"eV": 0.07, "percent_on_the_guest": 6}}, "-1": {"no_atom_moved_in_this_functional": true, "nearest_atoms_Å": {"Ge": [2.47, 2.48, 2.51, 2.51]}, "guest_off_its_site_Å": 0.18, "largest_move_of_a_host_atom_Å": 0.21, "the_cell's_moment_μB": 1, "moment_on_the_guest_μB": 0.03, "highest_filled_orbital": {"eV": 0.16, "percent_on_the_guest": 3}, "lowest_empty_orbital": {"eV": 0.46, "percent_on_the_guest": 4}}, "-2": {"no_atom_moved_in_this_functional": true, "nearest_atoms_Å": {"Ge": [2.45, 2.45, 2.46, 2.47]}, "guest_off_its_site_Å": 0.08, "largest_move_of_a_host_atom_Å": 0.11, "the_cell's_moment_μB": 0, "highest_filled_orbital": {"eV": 0.3, "percent_on_the_guest": 4}, "lowest_empty_orbital": {"eV": 1.25, "percent_on_the_guest": 0}}}}, "HSE06": {"moments_and_shares": "Hirshfeld's and Voronoi's, in our DFT code", "nearest_atoms_of_the_replaced_atom_Å": {"Ge": [2.4, 2.4, 2.41, 2.4]}, "by_charge": {"0": {"nearest_atoms_Å": {"Ge": [2.47, 2.48, 2.62, 2.63]}, "largest_move_of_a_host_atom_Å": 0.3, "the_cell's_moment_μB": 0, "highest_filled_orbital": {"eV": -0.11, "percent_on_the_guest": 12}, "lowest_empty_orbital": {"eV": 0.63, "percent_on_the_guest": 9}}, "-1": {"nearest_atoms_Å": {"Ge": [2.49, 2.49, 2.54, 2.54]}, "guest_off_its_site_Å": 0.14, "largest_move_of_a_host_atom_Å": 0.22, "the_cell's_moment_μB": 1, "moment_on_the_guest_μB": 0.09, "highest_filled_orbital": {"eV": 0.11, "percent_on_the_guest": 7}, "lowest_empty_orbital": {"eV": 0.79, "percent_on_the_guest": 10}}, "-2": {"nearest_atoms_Å": {"Ge": [2.46, 2.46, 2.48, 2.48]}, "guest_off_its_site_Å": 0.07, "largest_move_of_a_host_atom_Å": 0.11, "the_cell's_moment_μB": 0, "highest_filled_orbital": {"eV": 0.25, "percent_on_the_guest": 9}, "lowest_empty_orbital": {"eV": 1.59, "percent_on_the_guest": 1}}}}, "DD-RSH-CAM": {"moments_and_shares": "Hirshfeld's and Voronoi's, in our DFT code", "nearest_atoms_of_the_replaced_atom_Å": {"Ge": [2.4, 2.4, 2.41, 2.4]}, "by_charge": {"0": {"nearest_atoms_Å": {"Ge": [2.47, 2.48, 2.61, 2.61]}, "largest_move_of_a_host_atom_Å": 0.31, "the_cell's_moment_μB": 0, "highest_filled_orbital": {"eV": -0.09, "percent_on_the_guest": 13}, "lowest_empty_orbital": {"eV": 0.65, "percent_on_the_guest": 9}}, "-1": {"nearest_atoms_Å": {"Ge": [2.48, 2.49, 2.53, 2.53]}, "guest_off_its_site_Å": 0.15, "largest_move_of_a_host_atom_Å": 0.22, "the_cell's_moment_μB": 1, "moment_on_the_guest_μB": 0.09, "highest_filled_orbital": {"eV": 0.14, "percent_on_the_guest": 7}, "lowest_empty_orbital": {"eV": 0.8, "percent_on_the_guest": 10}}, "-2": {"no_atom_moved_in_this_functional": true, "nearest_atoms_Å": {"Ge": [2.45, 2.45, 2.46, 2.47]}, "guest_off_its_site_Å": 0.08, "largest_move_of_a_host_atom_Å": 0.11, "the_cell's_moment_μB": 0, "highest_filled_orbital": {"eV": 0.26, "percent_on_the_guest": 9}, "lowest_empty_orbital": {"eV": 1.5, "percent_on_the_guest": 1}}}}}, "structure": {"host": {"relaxed_in": "r²SCAN", "relaxed_by": "our DFT code", "cell": {"a": 5.547}, "sites": [["Ge", "4a", 0, 0, 0], ["Si", "4c", 0.25, 0.25, 0.25]], "starting_structure": "a calculated one from the Materials Project"}, "defect_in_r²SCAN": {"supercell_vectors_Å": [[-8.32, 0.0, 8.32], [0.0, 8.32, 8.32], [-8.32, 8.32, 0.0]], "the_16_nearest_atoms_from_the_guest_by_charge_Å": {"0, not settled": [["Ge", 1.4, -1.55, 1.4], ["Ge", -1.4, -1.58, -1.41], ["Ge", -1.51, 1.37, 1.54], ["Ge", 1.54, 1.37, -1.51], ["Si", 0.01, 2.63, -2.79], ["Si", -2.79, 2.63, 0.0], ["Si", 0.04, 2.62, 2.82], ["Si", 2.83, 2.62, 0.04], ["Si", -2.76, -0.21, -2.76], ["Si", 2.78, -0.22, 2.78], ["Si", -2.77, -0.19, 2.81], ["Si", 2.81, -0.19, -2.77], ["Si", -2.74, -2.93, 0.02], ["Si", 0.02, -2.94, -2.74], ["Si", 2.77, -2.92, 0.03], ["Si", 0.04, -2.92, 2.77]], "-1": [["Ge", -1.36, -1.55, -1.36], ["Ge", 1.37, -1.55, 1.37], ["Ge", -1.49, 1.35, 1.5], ["Ge", 1.51, 1.35, -1.49], ["Si", 0.01, 2.62, -2.8], ["Si", -2.8, 2.62, 0.01], ["Si", 0.0, 2.62, 2.81], ["Si", 2.82, 2.62, 0.0], ["Si", -2.75, -0.24, -2.75], ["Si", 2.76, -0.24, 2.76], ["Si", 2.78, -0.19, -2.77], ["Si", -2.77, -0.19, 2.79], ["Si", -2.74, -2.93, -0.02], ["Si", -0.03, -2.94, -2.75], ["Si", 0.04, -2.93, 2.76], ["Si", 2.76, -2.93, 0.04]], "-2": [["Ge", 1.46, 1.34, -1.43], ["Ge", -1.44, 1.34, 1.47], ["Ge", -1.39, -1.5, -1.37], ["Ge", 1.38, -1.48, 1.4], ["Si", 0.05, 2.7, -2.75], ["Si", -2.77, 2.7, 0.06], ["Si", 2.78, 2.7, -0.02], ["Si", -2.75, -0.13, -2.73], ["Si", -0.04, 2.7, 2.8], ["Si", 2.76, -0.13, 2.77], ["Si", 2.8, -0.05, -2.77], ["Si", -2.78, -0.05, 2.81], ["Si", -0.03, -2.84, -2.75], ["Si", 2.77, -2.84, 0.06], ["Si", -2.77, -2.84, -0.01], ["Si", 0.04, -2.84, 2.78]]}}}, "notes": {"on all the methods": ["Charges from +2 to −2 were calculated, in a supercell of 54 atoms whose images lie 11.8 Å apart. There, at one mean-value k-point, away from Γ, VASP relaxed 48 defect structures with PBEsol, and then, with r²SCAN, the best at each charge that the defect held. A relaxation stops, often at its first step in the second functional, once it is predicted to gain under 4 meV more in the first or 8 meV in the second (16 after its first step), and that gain is counted. One that runs out of steps may have up to 50 meV left. The size correction (after Kumagai and Oba) uses a static permittivity of 13.0. Of the structures in PBEsol, 32 began from random distortions, at charges of +1, 0, −1 and −2. Where PBEsol left other forms near the best there, the lowest few were relaxed in r²SCAN too. That stage found no clearly lower state that is counted. Since the first supercell's size can decide between close structures, one more of them, at a charge of −2, was relaxed in r²SCAN in a larger one too. No clearly lower state came of that.", "Only the nearest neighbours are listed, so longer bonds may be left out.", "Every value leaves out spin–orbit coupling, which in r²SCAN narrows the host's gap by 0.06 eV (7%).", "The host was relaxed with its symmetry kept. On a coarser k-mesh that both codes took, VASP's gap with the supercell's PAW files differs from our DFT code's in HSE06 by +0.009 eV (+0.9%), and in DD-RSH-CAM by +0.058 eV (+5.8%). The conduction-band bottom is set by our DFT code's gap, so depths below it from VASP's cells would change by as much against VASP's own.", "DD-RSH-CAM's share of exact exchange comes from the electronic permittivity in r²SCAN, and wasn't made self-consistent. Fitted to the screening in the random-phase approximation on r²SCAN's bands, its inverse range is 1.22 Å⁻¹.", "The search can still miss a lower structure. In 91 settled defects of a random sample, twelve further random starting structures at each charge that they held lowered the least energy at some Fermi level by over 0.1 eV in 11, in r²SCAN's first supercell. The median of those falls was 0.4 eV (17% of the gap), and the largest 1.9 eV. Counting unstable charges too, 27 of 424 states fell by over 0.1 eV. This record's values include no such further random structures.", "To scale any error here, 0.1 eV is 9.1% of this crystal's gap in HSE06. The tests and other runs of ours that the methods' notes cite mostly used earlier builds of the programs."], "on r²SCAN": ["At a charge of 0, r²SCAN in our DFT code has a state with opposed moments and no net spin that lies 0.13 eV lower on the same structure. It has a carrier in a wide orbital, which that functional's narrow gap favours, so it may be false.", "Aligned by the mean electrostatic potential, HSE06's valence-band top lies 0.21 eV below r²SCAN's, and its conduction-band bottom 0.11 eV above r²SCAN's, whose gap is 0.78 eV with the supercell's settings. Unless it is said below, a deep level stays put while those edges move, so its depth changes by that edge's shift.", "With r²SCAN, VASP also relaxed the states that are stable or nearly so in a larger supercell, of 128 atoms whose images lie 15.7 Å apart, and corrected them likewise. That changed their energies by +0.09 eV at +1, +0.02 eV at 0, +0.03 eV at −1 and −0.11 eV at −2. In that cell they and the perfect crystal were last relaxed with four k-points in place of one, which by itself changed their energies by up to 0.01 eV, except that a state with a trapped or a widely spread carrier kept one, and takes that change from a state without it. The results include those changes, while the structures and the relaxation that follows a capture are the first cell's. Any other charge takes the change of the nearest one that was repeated. Counting from the valence-band top, the first cell alone gave (0/−1) at 0.35 eV; (−1/−2) at 0.70 eV. A still larger cell might move (−1/−2) by up to as much again, either way.", "At a charge of 0 and −1 the hole has a wide orbital made of the band's own states, so that hole's energy is counted from the valence-band top, and moves with it from r²SCAN to HSE06.", "At a charge of −2, it has 4 Ge at 2.46 Å, where Si had 4 Ge at 2.40 Å. At a charge of −1, with one unpaired electron and 43% of the atoms' spin on two Ge, it has 4 Ge at 2.47 to 2.51 Å, where Si had 4 Ge at 2.40 Å. At a charge of 0, with two unpaired electrons and 45% of the atoms' spin on three Ge, it has 4 Ge at 2.52 to 2.56 Å, where Si had 4 Ge at 2.40 Å.", "These energies put the crystal 14 meV per atom above its competing phases of other formulas, which is within the functional's error, so it is taken as level with them, which narrows the chemical potentials' range or fixes them.", "The following capture's numbers are only for information, and aren't settled, since a carrier has a wide orbital, which so small a cell confines. At a charge of −2 the defect can capture a hole from the valence-band top, which frees 0.56 eV. The atoms then move, by 1.9 amu^½ Å in mass-weighted distance, and give 0.11 eV to phonons, so the emission peaks at 0.45 eV. By the forces that set off that motion, the phonons' mean energy is 36 meV, and so the Huang–Rhys factor is 3.2. That makes the band 0.15 eV wide at half its height in the cold, and 0.19 eV at 300 K. The two states' parabolas cross 0.43 eV up, which is the classical barrier to capture without light. Any error in HSE06's gap passes into these energies.", "The spin isn't settled, since in the first supercell, with no unpaired electrons the charge of 0 lies only about 0.01 eV higher than with two.", "With the Fermi level at the valence-band top, the formation energy is 3.20 eV at a charge of +2 and 2.73 eV at +1. By these runs those charges are never stable, and in a larger cell the defect may not keep them.", "The charge −1 is stable by only 0.10 eV, which is within this method's error, so it may not be stable at all.", "The chemical potentials rest on energies at 0 K in r²SCAN, by our DFT code, of the elements, the host and any competing phases, each relaxed within its symmetry and searched for lower magnetic states in small cells. Those phases were picked from lists of known and predicted crystals by earlier calculations and learned potentials' estimates, so one may have been missed. Unmeasured cells that seem to be only the host with a little of the guest weren't counted."], "on HSE06": ["Our DFT code then relaxed the perfect cell and seven of the defect's structures in HSE06, on the same lattice. The perfect cell's atoms hardly moved. The valence-band top is the perfect cell's highest level, moved by HSE06's step from its k-point to the true top, and the gap of 1.1 eV is HSE06's by our DFT code.", "A carrier that is widely spread in r²SCAN isn't shown to be localised in the hybrid. In so small a cell such a hole's exchange with itself and the size correction tend to make its level too deep, and it may really be shallow.", "At each structure's end our DFT code searched for a lower electronic state, with the net spin free. The atoms were held in that search, so it can miss a state that is lower only once they have moved. At a charge of 0 the state that counts is that search's, with opposed moments and no net spin, and lies 0.11 eV below the state with two unpaired electrons from which the search began, which is part of its gain on relaxing.", "At a charge of 0 the defect was also relaxed from the structure and spin that it has in DD-RSH-CAM, which gave no clearly lower state that it holds tightly.", "With r²SCAN, VASP also relaxed the states that are stable or nearly so in a larger supercell, of 128 atoms whose images lie 15.7 Å apart, and corrected them likewise. That changed their energies by +0.09 eV at +1, +0.02 eV at 0, +0.03 eV at −1 and −0.11 eV at −2. In that cell they and the perfect crystal were last relaxed with four k-points in place of one, which by itself changed their energies by up to 0.01 eV, except that a state with a trapped or a widely spread carrier kept one, and takes that change from a state without it. HSE06 wasn't run in that cell, and its energies at those charges are given the same changes. A still larger cell might move a level by up to as much again, either way. Any other charge takes the change of the nearest one that was repeated.", "As the Fermi level rises through the gap, the defect's charge goes from 0 to −1, then −2. (0/−1) lies 0.44 eV above the valence-band top and 0.65 eV below the conduction-band bottom. (−1/−2) lies 0.69 eV above the valence-band top and 0.40 eV below the conduction-band bottom. No positive state was found to be stable in the gap (though the crossing (+1/0) lies only 0.04 eV inside the valence band).", "Counting from the valence-band top, the study from r²SCAN's energies, in the same gap, has (0/−1) at 0.35 eV; (−1/−2) at 0.56 eV.", "At a charge of −2, it has 4 Ge at 2.47 Å, where Si had 4 Ge at 2.40 Å. At a charge of −1, with one unpaired electron and 50% of the atoms' spin on two Ge and one Mg, it has 4 Ge at 2.49 to 2.54 Å, where Si had 4 Ge at 2.40 Å. At a charge of 0, it has 4 Ge at 2.47 to 2.63 Å, where Si had 4 Ge at 2.40 Å.", "The defect's own relaxation in HSE06 gained 0.03 eV at +2, 0.02 eV at +1, 0.13 eV at 0, 0.01 eV at −1 and 0.00 eV at −2.", "The following capture's numbers are only for information, and aren't settled, since a carrier has a wide orbital, which so small a cell confines. At a charge of 0 the defect can capture an electron from the conduction-band bottom, which frees 0.65 eV. The atoms then move, by 1.2 amu^½ Å in mass-weighted distance, and give 0.12 eV to phonons, so the emission peaks at 0.53 eV. By the forces that set off that motion, the phonons' mean energy is 36 meV, and so the Huang–Rhys factor is 3.4. That makes the band 0.16 eV wide at half its height in the cold, and 0.20 eV at 300 K. The two states' parabolas cross 0.56 eV up, which is the classical barrier to capture without light. Any error in HSE06's gap passes into these energies.", "This Mg has no valence electron left to give once the defect's charge is −2, so at 0 the further holes are on the host's atoms."], "on DD-RSH-CAM": ["Our DFT code then relaxed the perfect cell and seven of the defect's structures in DD-RSH-CAM, on the same lattice. The perfect cell's atoms hardly moved. The valence-band top is the perfect cell's highest level, moved by DD-RSH-CAM's step from its k-point to the true top, and the gap of 1.0 eV is DD-RSH-CAM's by our DFT code. DD-RSH-CAM's share of exact exchange falls from 100% at short range to 8% at long range, which is the inverse of the crystal's electronic permittivity, and is half way between at 0.4 Å.", "A carrier that is widely spread in r²SCAN isn't shown to be localised in the hybrid. In so small a cell such a hole's exchange with itself and the size correction tend to make its level too deep, and it may really be shallow.", "At each structure's end our DFT code searched for a lower electronic state, with the net spin free. The atoms were held in that search, so it can miss a state that is lower only once they have moved. At a charge of 0 the state that counts is that search's, with no net spin, and lies 0.16 eV below the state with two unpaired electrons from which the search began, which is part of its gain on relaxing.", "At a charge of 0 the defect was also relaxed from the structure and spin that it has in HSE06, which gave no clearly lower state that it holds tightly.", "With r²SCAN, VASP also relaxed the states that are stable or nearly so in a larger supercell, of 128 atoms whose images lie 15.7 Å apart, and corrected them likewise. That changed their energies by +0.09 eV at +1, +0.02 eV at 0, +0.03 eV at −1 and −0.11 eV at −2. In that cell they and the perfect crystal were last relaxed with four k-points in place of one, which by itself changed their energies by up to 0.01 eV, except that a state with a trapped or a widely spread carrier kept one, and takes that change from a state without it. DD-RSH-CAM wasn't run in that cell, and its energies at those charges are given the same changes. A still larger cell might move a level by up to as much again, either way. Any other charge takes the change of the nearest one that was repeated.", "As the Fermi level rises through the gap, the defect's charge goes from 0 to −1, then −2. (0/−1) lies 0.49 eV above the valence-band top and 0.52 eV below the conduction-band bottom. (−1/−2) lies 0.71 eV above the valence-band top and 0.30 eV below the conduction-band bottom. No positive state was found to be stable in the gap (though the crossing (+1/0) lies only 0.04 eV inside the valence band).", "Counting from the valence-band top, the study from r²SCAN's energies, in HSE06's gap of 1.1 eV, has (0/−1) at 0.35 eV; (−1/−2) at 0.56 eV. That puts (0/−1) 0.74 eV and (−1/−2) 0.53 eV below HSE06's conduction-band bottom.", "At a charge of −2, it has 4 Ge at 2.46 Å, where Si had 4 Ge at 2.40 Å. At a charge of −1, with one unpaired electron and 48% of the atoms' spin on two Ge and one Mg, it has 4 Ge at 2.48 to 2.53 Å, where Si had 4 Ge at 2.40 Å. At a charge of 0, it has 4 Ge at 2.47 to 2.61 Å, where Si had 4 Ge at 2.40 Å.", "The defect's own relaxation in DD-RSH-CAM gained 0.02 eV at +2, 0.01 eV at +1, 0.17 eV at 0, 0.01 eV at −1 and 0.00 eV at −2.", "The following capture's numbers are only for information, and aren't settled, since a carrier has a wide orbital, which so small a cell confines. At a charge of 0 the defect can capture an electron from the conduction-band bottom, which frees 0.52 eV. The atoms then move, by 1.3 amu^½ Å in mass-weighted distance, and give 0.12 eV to phonons, so the emission peaks at 0.40 eV. By the forces that set off that motion, the phonons' mean energy is 38 meV, and so the Huang–Rhys factor is 3.0. That makes the band 0.16 eV wide at half its height in the cold, and 0.20 eV at 300 K. The two states' parabolas cross 0.35 eV up, which is the classical barrier to capture without light. Any error in DD-RSH-CAM's gap passes into these energies.", "That near the conduction-band bottom, and at so high a charge, (−1/−2) may not lie in the gap at all, given the error of the correction for the cell's size.", "The charge −1 is stable by only 0.11 eV, which is within this method's error, so it may not be stable at all.", "This Mg has no valence electron left to give once the defect's charge is −2, so at 0 the further holes are on the host's atoms."]}, "run_times": ["HSE06 single point, with a search for lower states, in our DFT code (54 atoms): 113 s on 8 vCPUs (AMD EPYC).", "HSE06 relaxation, with a search for lower states, in our DFT code, 7 runs (54 atoms): 66 to 1,029 s each on 8 vCPUs (AMD EPYC, Intel Xeon).", "HSE06 band edges of the host in our DFT code (2 atoms): 5 s on 16 vCPUs (AMD EPYC).", "DD-RSH-CAM single point, with a search for lower states, in our DFT code (54 atoms): 104 s on 8 vCPUs (AMD EPYC).", "DD-RSH-CAM relaxation, with a search for lower states, in our DFT code, 7 runs (54 atoms): 64 to 1,345 s each on 8 vCPUs (AMD EPYC, Intel Xeon).", "DD-RSH-CAM band edges of the host in our DFT code (2 atoms): 7 s on 16 vCPUs (AMD EPYC).", "HSE06 relaxation, with a search for lower states, in our DFT code (54 atoms): 16 s on one H200.", "HSE06 single point, with a search for lower states, in our DFT code (54 atoms): 13 s on one H200.", "DD-RSH-CAM relaxation, with a search for lower states, in our DFT code (54 atoms): 24 s on one H200.", "DD-RSH-CAM single point, with a search for lower states, in our DFT code (54 atoms): 22 s on one H200.", "HSE06 single point of a reference in our DFT code, 2 runs (2 atoms): 7 to 17 s each on 8 vCPUs (AMD EPYC).", "r²SCAN single point, with a search for lower states, in our DFT code, 4 runs (54 atoms): 35 to 208 s each on 8 vCPUs (AMD EPYC).", "r²SCAN single point of a reference in our DFT code, 2 runs (2 atoms): 2 to 6 s each on 8 vCPUs (AMD EPYC, Intel Xeon)."]}